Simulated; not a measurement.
{"formula": "Fe2Mo3O12", "space_group": "P-1", "property": "band gap and magnetic moments under pressure", "method": {"name": "r²SCAN+U (U = 2.5 eV on Fe and 2.7 eV on Mo), from cells of slightly less and more volume with the shape and atoms relaxed, at 0 K", "program": "dft", "known_error": "In our tests of r²SCAN on nine mostly stiff crystals without moments, the gap's dE/d ln V was on average 1.0 eV from the measured one and its dE/dP 7 meV per GPa, though a soft crystal's error per GPa can be many times that, and those tests say nothing of a magnet's slopes."}, "notes": ["The remaining notes are on the crystal's structure and ground state.", "In our tests on oxides, the gap in r²SCAN with a U missed measured ones by 0.5 eV on average, and was about as often too wide as too narrow.", "r²SCAN+U can choose the wrong magnetic order, or give one to a crystal that really has none."], "caution": "Some of these results are doubtful; see the notes after them.", "values": {"gap_slope_with_pressure_meV_per_GPa": 1.3, "gap_slope_with_log_volume_eV": -0.05, "least_direct_gap_slope_with_log_volume_eV": -0.07, "log_moment_slope_with_log_volume": 0.06, "hydrostatic_bulk_modulus_GPa": 42.2}, "structure": {"cell": {"a": 6.719, "b": 8.55, "c": 10.334, "alpha": 106.74, "beta": 101.34, "gamma": 110.22}, "sites": [["Fe", "2i", 0.0444, 0.1982, 0.007], ["Fe", "2i", 0.3577, 0.9402, 0.5971], ["Mo", "2i", 0.1685, 0.1189, 0.3324], ["Mo", "2i", 0.1846, 0.6616, 0.2543], ["Mo", "2i", 0.3992, 0.7505, 0.8677], ["O", "2i", 0.0318, 0.7641, 0.1713], ["O", "2i", 0.0754, 0.0642, 0.1379], ["O", "2i", 0.0847, 0.9445, 0.6282], ["O", "2i", 0.1423, 0.4436, 0.143], ["O", "2i", 0.2894, 0.3451, 0.4049], ["O", "2i", 0.2016, 0.7, 0.4348], ["O", "2i", 0.2684, 0.8562, 0.9745], ["O", "2i", 0.2036, 0.5302, 0.7765], ["O", "2i", 0.3595, 0.2472, 0.0238], ["O", "2i", 0.3422, 0.0397, 0.4371], ["O", "2i", 0.4626, 0.8466, 0.7365], ["O", "2i", 0.461, 0.7977, 0.2705]], "relaxed_in": "r²SCAN+U (U = 2.5 eV on Fe and 2.7 eV on Mo)", "starting_structure": "a calculated one from the Materials Project"}, "ground_state": {"method": "r²SCAN+U", "program": "dft", "energy_above_hull_meV_per_atom": 25, "band_gap_eV": 2.68, "magnetic_order": "antiferromagnetic"}, "notes_on_the_results": {"notes": ["With 2% less and more volume (steps of 0.02 in ln V), and the shape and atoms relaxed, in the same magnetic order, the pressure changes by +0.93 and −0.75 GPa, which is a bulk modulus of 42.2 GPa. Each 1% of volume changes a by 0.34%, b by 0.50% and c by 0.26%, and the angles too.", "The r²SCAN+U gap changes by −1 meV when squeezed and by −3 meV when stretched, so dE/d ln V is −0.05 eV and dE/dP is 1.3 meV per GPa. The two sides differ, so that slope is rough.", "The least direct gap changes by 0 meV when squeezed and by −3 meV when stretched, so its dE/d ln V is −0.07 eV and its dE/dP is 1.6 meV per GPa. The two sides differ, so that slope is rough.", "The integral of the spin density's size, which is 0.57 μB per atom, changes by −0.12% when squeezed and by +0.13% when stretched, so d ln m/d ln V is 0.06.", "A slope of under 1 eV in the volume is within the method's error, so even its sign is unsure.", "The remaining notes are on the crystal's structure and ground state.", "The crystal's relaxation moved far from the starting structure.", "The crystal lies 25 meV per atom above another structure of this formula, one from the Materials Project in space group Pbcn."]}, "run_times": {"this_property": ["r²SCAN+U relaxation in a fixed cell, 11 runs (68 atoms, 60 k-points, spin-polarised): from 4.8 min to 19 min (both of those: 6 steps) on 16 vCPUs, summing to 2.0 h.", "r²SCAN+U single point with band energies, 3 runs (68 atoms, 60 k-points, bands at 55 k-points, spin-polarised): 6.4 to 7.0 min each on 16 vCPUs (Intel Xeon), summing to 20 min.", "Together these used 38 vCPU-hours."]}}